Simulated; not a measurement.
{"material": "amorphous SiO₂/largely crystalline HfO₂ with an oxide layer of 75% Nb and 25% Te", "family": "dipole layers between amorphous silica and largely crystalline hafnia", "design": {"dopant": "Te", "codopant": "Nb", "share": 75}, "added_cations_1e14_per_cm2": {"Nb": 5.44, "Te": 1.81}, "method": "Learned potentials made this structure. NEP89 quenched the two films, and PET-MAD relaxed them, and then, with every mass set to 25 u, melted the middle of the stack at 5000 K, held it at 3200 K for 4.5 ps, cooled it to 1400 K in 9 ps and then to 100 K, and relaxed it. r²SCAN at 500 eV (PAW, Γ point, dipole correction) then relaxed it for up to 12 steps, towards 0.12 eV/Å. Atoms tagged 0 stayed where the potentials put them, and those tagged 2 moved as one body. The undoped stacks' and crystalline oxides' values were calculated beforehand in the DFT code, with the same PAW files. A threshold shift is the vacuum step of a blank, which is the same stack with a layer of HfO₂, less this stack's.", "check_against_measurements": "This method missed its check: for six elements, differences between mean shifts were 0.32 V off, where 0.25 was allowed and predicting no change gives 0.44. That supports a large change's direction, and not its size. The other quantities are unchecked. No measured shift was compared for Nb. No measured shift was compared for Te.", "limits": "There is no silicon channel, gate metal or fixed charge, and the layer was put at the interface by hand. The potentials have no explicit long-range electrostatics. PET-MAD's energies favour large dipoles more than r²SCAN's do, so it probably exaggerates differences between layers. The slab's free faces can set its gap. The melt's height is fixed by an assumed volume for each oxide, which the added thickness mostly repeats.", "note": "This is one small glass. Its step scatters from glass to glass by 0.6 to 1.2 V, depending on the layer, so only the mean of many is a prediction. A state's shares are as the DFT code divides it among the atoms, and another division would give other shares.", "zero_of_the_shifts": "The blank only adds HfO₂ to HfO₂, which should shift nothing, yet its vacuum step lies 0.26 ± 0.05 V from that of the stack with no layer, for an unknown cause. So the zero of these shifts is unsure by about that much, and those from the blank were mostly more negative than the measured ones.", "threshold_shift_of_all_cells_V": {"mean": -0.487, "standard_error": 0.064, "cells": 126, "mean_from_the_stack_with_no_layer": -0.21}, "r2SCAN": {"vacuum_step_hafnia_less_silica_eV": -2.509, "slab_gap_eV": 2.688, "highest_filled_state_shares": {"Si": 0.01, "O": 0.93, "Hf": 0.0, "Nb": 0.0, "Te": 0.05}, "lowest_empty_state_shares": {"Si": 0.0, "O": 0.32, "Hf": 0.05, "Nb": 0.62, "Te": 0.01}, "threshold_shift_V": 1.117, "largest_force_left_eV_per_angstrom": 0.086, "dopants": {"Nb": {"effective_coordination_number": 4.36, "oxygen_bond_angstrom": 1.907, "share_of_its_oxygens_on_Si": 0.12, "share_of_its_oxygens_on_Hf": 0.54}, "Te": {"effective_coordination_number": 3.77, "oxygen_bond_angstrom": 1.982, "share_of_its_oxygens_on_Si": 0.25, "share_of_its_oxygens_on_Hf": 0.62}}, "Si_O_Si_bridges": 45, "oxygens_on_one_Si": 6, "O_O_bonds": 0}, "structure_from_the_learned_potentials": {"cell_angstrom": [10.5, 10.5, 30.0], "elements": "Si O O O O O O O O O Si Si O Si O O O O O Si O O Si Si Si O O Si O O O O O Si Si Si Si O O O Si O Si O O Si O Si O O O O O O O Si Si O O Si O Si Si O O Si O O O O O Si Hf Hf O Hf Hf O O O Hf O Hf O O O O O O O O O O O Hf Hf O O O O O O O O O O O Hf O O O Hf O Hf Hf O Hf O O Hf O Hf Hf O O Hf O O Hf O O Hf Hf O Hf O O O Hf O Hf O O Hf O Nb O O Nb Nb O O O O O O O O O Nb Te O O O O O Nb O O Nb Te", "tags": "010010000000111110100001100110100011110101010110101010110010011000011110111212122212222222211122112221121221121212111212122211122111212111121221111111111111111111111111111", "positions_angstrom": [[1.001, 0.464, 6.326], [0.809, 9.292, 10.072], [0.733, 9.462, 5.699], [10.414, 1.648, 5.985], [2.726, 9.127, 12.019], [9.079, 9.995, 8.663], [3.467, 5.588, 7.538], [7.79, 6.24, 5.338], [2.524, 7.428, 5.713], [0.857, 7.606, 7.651], [3.625, 1.691, 6.79], [9.263, 5.832, 5.921], [8.814, 1.414, 12.362], [4.26, 9.595, 11.903], [4.723, 8.06, 15.918], [7.564, 3.887, 12.253], [7.216, 6.531, 11.755], [1.061, 4.887, 7.888], [0.45, 10.318, 12.449], [0.24, 6.236, 8.281], [2.949, 3.075, 7.276], [9.174, 3.035, 8.018], [0.988, 7.881, 6.048], [8.063, 5.185, 11.422], [3.872, 3.193, 10.685], [4.939, 6.402, 5.39], [7.831, 2.153, 5.96], [10.341, 1.225, 11.904], [0.098, 6.391, 9.853], [4.55, 7.909, 7.47], [6.291, 1.636, 12.436], [6.599, 3.22, 8.018], [0.977, 0.293, 7.932], [2.572, 4.368, 8.151], [7.599, 2.328, 11.813], [0.063, 10.45, 9.215], [0.361, 6.199, 11.428], [7.451, 8.977, 10.525], [10.41, 6.859, 5.328], [5.332, 8.362, 12.051], [3.802, 6.824, 6.505], [7.749, 2.289, 10.196], [9.294, 2.764, 6.394], [8.023, 4.792, 9.823], [5.089, 1.95, 6.122], [6.471, 7.775, 11.051], [2.783, 3.837, 9.661], [7.906, 3.385, 8.995], [3.257, 2.264, 11.876], [3.947, 0.714, 8.023], [4.918, 2.257, 9.882], [9.305, 6.053, 7.545], [10.46, 1.202, 10.271], [6.349, 5.993, 7.5], [3.075, 6.87, 10.325], [5.776, 0.858, 13.762], [7.565, 9.588, 8.994], [6.233, 4.165, 5.563], [0.569, 7.66, 12.113], [6.339, 5.727, 5.893], [6.504, 0.295, 8.768], [4.997, 0.747, 9.267], [1.154, 9.086, 11.642], [2.498, 0.951, 5.878], [7.126, 8.416, 7.975], [6.422, 2.822, 6.431], [9.533, 4.225, 5.668], [9.544, 5.475, 11.978], [5.728, 7.149, 9.772], [4.513, 4.513, 11.4], [4.524, 10.246, 10.446], [5.906, 7.376, 8.205], [0.026, 10.47, 19.05], [8.816, 2.793, 20.588], [0.04, 1.569, 20.621], [8.797, 7.013, 24.243], [5.202, 8.039, 20.541], [1.793, 8.267, 22.659], [6.646, 6.183, 17.21], [1.796, 0.292, 22.854], [3.546, 9.679, 23.142], [5.295, 8.267, 22.661], [3.504, 5.434, 19.433], [0.049, 5.863, 24.667], [3.546, 3.056, 24.614], [8.796, 5.54, 22.857], [0.046, 8.303, 24.615], [5.294, 3.016, 22.657], [7.042, 3.055, 24.613], [7.045, 8.305, 24.618], [3.547, 0.616, 24.667], [0.612, 2.459, 12.63], [3.546, 4.146, 21.04], [2.701, 4.184, 13.964], [3.546, 4.428, 23.142], [0.046, 9.678, 23.145], [0.115, 4.164, 20.907], [1.939, 9.547, 19.179], [0.046, 3.054, 24.612], [7.045, 0.616, 24.672], [1.796, 3.018, 22.657], [8.864, 6.731, 18.766], [9.39, 8.985, 15.331], [3.546, 5.865, 24.67], [0.118, 8.624, 17.896], [8.795, 8.267, 22.661], [5.298, 0.291, 22.853], [5.342, 2.888, 20.58], [6.906, 0.635, 17.155], [5.295, 5.542, 22.854], [1.597, 5.234, 11.861], [7.045, 9.678, 23.147], [0.043, 9.31, 20.938], [1.797, 7.012, 24.241], [7.012, 0.256, 19.339], [9.708, 0.5, 17.136], [3.558, 0.247, 19.187], [8.795, 0.291, 22.858], [4.492, 0.036, 13.203], [5.296, 1.763, 24.241], [8.646, 9.523, 19.232], [8.796, 1.763, 24.242], [5.295, 7.013, 24.243], [7.044, 5.866, 24.667], [5.391, 1.601, 18.964], [5.458, 2.239, 16.899], [4.671, 7.0, 18.738], [0.046, 0.615, 24.668], [1.797, 1.764, 24.241], [10.466, 6.812, 20.661], [1.669, 1.438, 18.716], [1.801, 8.068, 20.549], [7.044, 4.428, 23.142], [7.505, 8.687, 16.887], [0.047, 4.428, 23.142], [3.644, 9.414, 20.971], [7.158, 3.344, 17.265], [7.048, 1.609, 20.86], [8.678, 8.018, 20.531], [1.798, 5.542, 22.851], [7.133, 5.223, 18.891], [3.542, 8.306, 24.613], [8.795, 3.017, 22.659], [1.736, 2.727, 20.504], [1.848, 6.616, 19.034], [8.179, 10.37, 15.768], [5.334, 1.851, 14.952], [8.657, 1.572, 18.949], [9.422, 7.749, 16.883], [5.745, 7.852, 17.276], [8.849, 4.095, 18.967], [3.5, 1.648, 20.627], [6.931, 10.342, 14.338], [2.099, 3.944, 18.876], [7.094, 4.147, 20.941], [3.525, 6.837, 20.94], [10.148, 6.173, 16.53], [3.758, 3.499, 16.862], [8.58, 1.779, 15.404], [2.242, 2.465, 17.068], [3.381, 6.058, 11.9], [2.021, 1.835, 15.285], [6.918, 6.845, 20.284], [5.342, 9.423, 18.869], [6.922, 9.348, 21.01], [3.633, 1.015, 17.263], [8.976, 2.408, 17.136], [0.222, 3.066, 17.03], [5.273, 4.348, 19.114], [2.286, 2.59, 13.518], [0.079, 5.552, 19.137]]}, "structure_after_r2SCAN": {"cell_angstrom": [10.5, 10.5, 30.0], "elements": "Si O O O O O O O O O Si Si O Si O O O O O Si O O Si Si Si O O Si O O O O O Si Si Si Si O O O Si O Si O O Si O Si O O O O O O O Si Si O O Si O Si Si O O Si O O O O O Si Hf Hf O Hf Hf O O O Hf O Hf O O O O O O O O O O O Hf Hf O O O O O O O O O O O Hf O O O Hf O Hf Hf O Hf O O Hf O Hf Hf O O Hf O O Hf O O Hf Hf O Hf O O O Hf O Hf O O Hf O Nb O O Nb Nb O O O O O O O O O Nb Te O O O O O Nb O O Nb Te", "tags": "010010000000111110100001100110100011110101010110101010110010011000011110111212122212222222211122112221121221121212111212122211122111212111121221111111111111111111111111111", "positions_angstrom": [[1.001, 0.464, 6.326], [0.784, 9.277, 10.066], [0.733, 9.462, 5.699], [10.414, 1.648, 5.985], [2.71, 9.076, 11.976], [9.079, 9.995, 8.663], [3.467, 5.588, 7.538], [7.79, 6.24, 5.338], [2.524, 7.428, 5.713], [0.857, 7.606, 7.651], [3.625, 1.691, 6.79], [9.263, 5.832, 5.921], [8.791, 1.345, 12.316], [4.241, 9.537, 11.847], [4.739, 7.566, 15.71], [7.57, 3.842, 12.251], [7.219, 6.508, 11.769], [1.061, 4.887, 7.888], [0.474, 10.332, 12.441], [0.24, 6.236, 8.281], [2.949, 3.075, 7.276], [9.174, 3.035, 8.018], [0.988, 7.881, 6.048], [8.062, 5.158, 11.433], [3.868, 3.184, 10.669], [4.939, 6.402, 5.39], [7.831, 2.153, 5.96], [10.328, 1.217, 11.875], [0.1, 6.389, 9.857], [4.55, 7.909, 7.47], [6.285, 1.577, 12.363], [6.599, 3.22, 8.018], [0.977, 0.293, 7.932], [2.572, 4.368, 8.151], [7.599, 2.291, 11.777], [0.061, 10.444, 9.205], [0.355, 6.188, 11.431], [7.448, 8.964, 10.524], [10.41, 6.859, 5.328], [5.316, 8.315, 12.025], [3.802, 6.824, 6.505], [7.758, 2.271, 10.171], [9.294, 2.764, 6.394], [8.017, 4.784, 9.834], [5.089, 1.95, 6.122], [6.482, 7.748, 11.043], [2.782, 3.844, 9.662], [7.906, 3.385, 8.995], [3.201, 2.239, 11.825], [3.947, 0.714, 8.023], [4.924, 2.246, 9.888], [9.305, 6.053, 7.545], [10.476, 1.204, 10.252], [6.349, 5.993, 7.5], [3.107, 6.825, 10.335], [5.823, 0.72, 13.646], [7.565, 9.588, 8.994], [6.233, 4.165, 5.563], [0.536, 7.655, 12.119], [6.339, 5.727, 5.893], [6.504, 0.295, 8.768], [4.998, 0.74, 9.258], [1.133, 9.071, 11.63], [2.498, 0.951, 5.878], [7.126, 8.416, 7.975], [6.422, 2.822, 6.431], [9.533, 4.225, 5.668], [9.545, 5.448, 11.983], [5.741, 7.12, 9.768], [4.498, 4.478, 11.437], [4.517, 10.214, 10.414], [5.906, 7.376, 8.205], [0.13, 9.878, 18.724], [8.882, 2.249, 20.383], [0.087, 1.015, 20.402], [8.871, 6.437, 24.027], [5.286, 7.501, 20.318], [1.868, 7.691, 22.442], [6.753, 5.745, 16.957], [1.871, -0.284, 22.637], [3.62, 9.103, 22.926], [5.37, 7.691, 22.444], [3.584, 4.892, 19.226], [0.124, 5.287, 24.45], [3.62, 2.48, 24.397], [8.871, 4.964, 22.64], [0.12, 7.727, 24.399], [5.369, 2.44, 22.441], [7.116, 2.479, 24.396], [7.12, 7.729, 24.402], [3.622, 0.04, 24.451], [0.527, 2.494, 12.602], [3.647, 3.595, 20.825], [2.635, 4.116, 13.997], [3.621, 3.852, 22.926], [0.12, 9.102, 22.928], [0.223, 3.615, 20.692], [2.047, 8.97, 18.918], [0.121, 2.479, 24.395], [7.12, 0.04, 24.455], [1.871, 2.442, 22.441], [8.946, 6.248, 18.496], [9.338, 8.568, 15.057], [3.621, 5.289, 24.453], [0.194, 8.105, 17.576], [8.87, 7.691, 22.444], [5.372, -0.284, 22.636], [5.424, 2.349, 20.383], [6.999, 0.281, 16.951], [5.369, 4.966, 22.637], [1.602, 5.237, 11.862], [7.12, 9.102, 22.93], [0.135, 8.741, 20.681], [1.872, 6.436, 24.024], [7.103, -0.25, 19.089], [9.749, 0.014, 16.882], [3.62, -0.268, 18.942], [8.87, -0.285, 22.641], [4.476, -0.021, 13.148], [5.371, 1.187, 24.024], [8.729, 9.011, 18.991], [8.87, 1.187, 24.026], [5.37, 6.437, 24.026], [7.119, 5.29, 24.45], [5.466, 1.064, 18.794], [5.512, 1.944, 16.826], [4.78, 6.437, 18.526], [0.121, 0.04, 24.451], [1.872, 1.189, 24.024], [10.48, 6.24, 20.469], [1.722, 0.874, 18.487], [1.902, 7.528, 20.331], [7.119, 3.853, 22.926], [7.485, 8.307, 16.644], [0.122, 3.852, 22.925], [3.709, 8.859, 20.743], [7.281, 2.984, 17.143], [7.141, 1.049, 20.654], [8.747, 7.504, 20.294], [1.873, 4.967, 22.634], [7.175, 4.736, 18.615], [3.616, 7.73, 24.396], [8.87, 2.441, 22.442], [1.782, 2.138, 20.297], [1.933, 6.062, 18.893], [8.192, 9.967, 15.53], [5.491, 1.666, 14.9], [8.706, 1.107, 18.714], [9.392, 7.289, 16.584], [5.781, 7.384, 17.045], [8.926, 3.701, 18.896], [3.552, 1.078, 20.416], [6.946, 10.108, 14.112], [2.203, 3.36, 18.695], [7.124, 3.589, 20.75], [3.645, 6.28, 20.745], [10.004, 5.775, 16.018], [3.809, 3.155, 16.704], [8.673, 1.403, 15.187], [2.316, 2.07, 16.917], [3.383, 6.034, 11.913], [2.067, 1.585, 15.113], [7.003, 6.316, 20.07], [5.406, 8.904, 18.625], [7.0, 8.807, 20.78], [3.726, 0.654, 17.078], [9.033, 1.95, 16.915], [0.264, 2.62, 16.925], [5.35, 3.765, 18.853], [2.223, 2.556, 13.437], [0.092, 5.014, 18.962]]}, "run_times": ["melt and quench of 2 cells with the learned potential PET-MAD, 64 runs (171 atoms): 3,088 to 7,959 s each on 4 vCPUs (AMD EPYC, Intel Xeon).", "r²SCAN relaxation, 128 runs (171 atoms): 127 to 1,144 s each on 16 vCPUs (AMD EPYC, Intel Xeon).", "HSE06 single point, 4 runs (171 atoms): 452 to 833 s each on 16 vCPUs (AMD EPYC, Intel Xeon)."]}